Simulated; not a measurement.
{"film": "amorphous Ga₂O₃", "defect": "one H in an oxygen vacancy", "method": "Plane-wave PAW DFT in VASP 6.6.1, with the potentials In_d, Ga_d_GW, Zn, O and H, at 450 eV, in a periodic amorphous cell of about 72 metal atoms, made self-consistent at the one k-point (¼, ¼, ¼). Each run begins with a rough one in PBEsol, which in a charged cell gives a BRMIX warning, as it starts from neutral atoms. Every run is a single point at a structure that r²SCAN relaxed in our DFT code, in a cell that a learned potential had quenched. A defect's structure is a minimum from a search about one site. It needn't be the lowest there, nor its charge the stable one. The cell has one defect for about 100 O, and a uniform background cancels any charge. Its O are matched to the perfect film's by the least movement, which also names any vacant site, and a distance from the defect is from the nearest of that site and its H. r²SCAN and LAK are meta-GGAs, and HSE06 is a screened hybrid. A hyperfine coupling, as ESR or ENDOR sees it, is between the cell's one unpaired electron and a nucleus, with the atoms at rest, scalar relativity and no spin–orbit coupling. It has an isotropic (Fermi contact) part and a dipolar one, and its principal values include both. The core's polarisation is included for O, and left out for the metals. The nuclear g-factors are 5.586 for ¹H, −0.758 for ¹⁷O, 1.231 for ¹¹⁵In, 1.344 for ⁶⁹Ga and 0.350 for ⁶⁷Zn, from PySCF's table. An atom's spin is that within its own sphere, so the atoms' spins add up to less than one, and H's small sphere holds only about 37% of a neutral H atom's. The spread is the share of the atoms over which the spin lies, by the participation ratio of their spins' sizes. The pattern's standard deviation is that in field of all the ESR lines together, resolved splittings included, from the couplings of all the cell's In, Ga and H, taken as those isotopes, over all directions, at a g of 2 and in a much greater field. It isn't one line's width, and where one nucleus gives most of it, ESR may see separate lines. In, Ga and Zn count as bonded to O within 2.65, 2.35 and 2.5 Å, and to H within 2.45, 2.2 and 2.25, and H to O within 1.3. Sites with no such form, which can be most of them, give no value. Two sites that lead to one form count once, and a quantity is over those that have it in all its methods.", "film's_making": "The film is modelled by 8 cubic, periodic and stoichiometric cells of 180 atoms, with no surface and no hydrogen of their own. A learned potential cooled each from a melt, at 10 K/ps from 1,900 to 700 K, at no pressure. r²SCAN relaxed the cells to zero pressure, though a cube keeps a shear stress of about 1 GPa, and aged them: it put a vacancy (neutral, and +2) or a proton at each O, or a hydride beside each metal atom, relaxed, undid that and relaxed again, and kept any form that was over 0.04 eV lower with no O–O or metal–metal bond. A wider search can still find lower ones. A sputtered or ALD film isn't made so, and its structure may differ.", "known_errors": "Such a form is almost never the stable one, and many sites have none. Of about 2,100, 99% lay over the mean of the two neighbouring charges in HSE06, and a neutral H atom by 1.7 to 3.2 eV. In eight small radicals in r²SCAN, each element's largest principal values were on average within 3% of those of PySCF with all electrons. In another, whose spin lies in a p orbital of O, r²SCAN's isotropic part there was 50% too large, and HSE06's 4%. At a Zn with spin in its d shell, the core's term that is left out can exceed the isotropic coupling. In six defects' cells in r²SCAN, four k-points moved the largest isotropic coupling by at most 3%, though in three the gap closed, so a larger cell, which wasn't tried, might not hold the electron so. LAK's and HSE06's values are at r²SCAN's structure, and would differ at their own. No second code has repeated a film.", "lab_check": "Against the largest principal values at ten nuclei, of interstitial Zn in ZnSe, H in CaF₂, muonium in MgO and the radicals ZnH, GaO and InO, HSE06's median miss was 5%, with eight within 30%, which passes our bars of 15% and three quarters. r²SCAN's was 5%, and LAK's 6%. But the only Ga and In among them, in GaO and InO, were 46 and 68% too small in HSE06, 30 and 44% in r²SCAN, and 10 and 12% in LAK. We found no measured coupling of a vacancy, or in a film.", "summary_of": "Hyperfine couplings", "density_g/cm³": 5.26, "cells": 8, "the standard deviation of the whole ESR pattern at charge 0 (with one electron trapped on metals), in mT": {"values": 33, "how_many_of_those_are_of_a_form_that": {"lies over another that a wider search found at its site": 12, "is shallow in r²SCAN, and may ionise in a larger cell": 3}, "standard_deviation": {"r²SCAN": 42.4, "LAK": 45.8, "HSE06": 44.6}, "least": {"r²SCAN": 40.1, "LAK": 40.8, "HSE06": 41.4}, "most": {"r²SCAN": 195.0, "LAK": 207.8, "HSE06": 200.6}}, "¹H's isotropic coupling at an H that isn't a hydroxyl's at charge 0 (with one electron trapped on metals), in MHz": {"values": 33, "how_many_of_those_are_of_a_form_that": {"lies over another that a wider search found at its site": 12, "is shallow in r²SCAN, and may ionise in a larger cell": 3}, "standard_deviation": {"r²SCAN": 82, "LAK": 79, "HSE06": 77}, "least": {"r²SCAN": -35, "LAK": -59, "HSE06": -40}, "most": {"r²SCAN": 319, "LAK": 303, "HSE06": 299}, "mean_by_the_atom's_neighbours,_or_for_a_hydroxyl's_H_by_its_O's": {"Ga (11 values)": {"r²SCAN": 88, "LAK": 83, "HSE06": 78}, "Ga2 (19 values)": {"r²SCAN": 51, "LAK": 44, "HSE06": 46}, "Ga3 (3 values)": {"r²SCAN": 95, "LAK": 82, "HSE06": 86}}}, "⁶⁹Ga's isotropic coupling at the metal with the most spin at charge 0 (with one electron trapped on metals), in MHz": {"values": 33, "how_many_of_those_are_of_a_form_that": {"lies over another that a wider search found at its site": 12, "is shallow in r²SCAN, and may ionise in a larger cell": 3}, "standard_deviation": {"r²SCAN": 1146, "LAK": 1223, "HSE06": 1200}, "least": {"r²SCAN": 980, "LAK": 1002, "HSE06": 1015}, "most": {"r²SCAN": 4874, "LAK": 5198, "HSE06": 5016}, "mean_by_the_atom's_neighbours,_or_for_a_hydroxyl's_H_by_its_O's": {"3 O (18 values)": {"r²SCAN": 3037, "LAK": 3160, "HSE06": 3105}, "3 O and 1 H (5 values)": {"r²SCAN": 2821, "LAK": 2963, "HSE06": 2902}, "4 O (8 values)": {"r²SCAN": 2675, "LAK": 2761, "HSE06": 2776}}}}